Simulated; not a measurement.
{"formula": "CsCuAm2S4", "space_group": "Cmcm", "property": "relaxed structure and formation energy", "method": {"name": "r²SCAN+rVV10", "program": "dft", "known_error": "On compounds of Pa to Cm in our tests, with or without rVV10, it missed over 50 measured formation enthalpies by 0.07 to 0.08 eV per atom and 147 volumes by 2.2% on average."}, "notes": ["DFT took every step of the relaxation. No distortion of lower symmetry was looked for, except any that an order of spins or orbitals brings, so the crystal may be unstable against one.", "The values with spin–orbit coupling rest on a further run, with no atom moved and the spins started along c. All the others leave it out. With Pa to Cm we haven't tested the coupling's effect on the formation energy against measurement, and it can differ much between functionals and between programs.", "The hull is built from a list of measured and predicted phases of these elements, in the same method. Most of those were relaxed by a learned potential and then loosely by DFT, which in a few left the potential's cell as it was.", "In our tests the cohesive energies of 22 transition metals missed by 0.4 eV per atom on average, and a compound carries its elements' errors in proportion.", "In our tests the cohesive energies of Th to Cm missed by up to 1 eV per atom.", "The density takes Am's mass number as 243.", "The states at the Fermi level are averaged over about 0.1 eV.", "A label such as S1 counts that element's sites, in the structure's order.", "Our list of phases has no other structure of this formula, so none was compared.", "Nearly all the compounds of Am from which the hull is built are copies of like elements' compounds, so a missing competing phase is likelier than usual.", "A partly filled 5f shell has several states in r²SCAN, and a calculation can end in one that is up to 0.1 eV per atom above the lowest, with another gap and another ranking of the magnetic orders. In our tests against measurement, r²SCAN bound trivalent americium too weakly, by about 0.8 eV for each Am atom, and tetravalent by 0.4. So it can make americium divalent where it really isn't.", "The moments on americium are the spins alone, without the orbital moment. In trivalent americium, the usual kind, the orbital moment cancels the spin, so americium may really have no moment.", "Americium has no stable isotope, so this crystal is radioactive.", "r²SCAN puts the filled 5f levels of americium too high and the empty ones too low, which can close a gap, and then makes its magnetic order unreliable.", "r²SCAN+rVV10 can give a metal moments that are too large, or that the real one lacks, and can choose the wrong order."], "caution": "Some of these results are doubtful; see the notes after them.", "values": {"formation_energy_eV_per_atom": -1.682, "energy_above_hull_meV_per_atom": 0, "cohesive_energy_eV_per_atom": 4.49, "band_gap_eV": 0.0, "states_at_fermi_level_per_eV_per_atom": 0.61, "unenhanced_sommerfeld_coefficient_mJ_per_K2_per_mol_of_atoms": 1.43, "density_g_per_cm3": 6.78, "volume_Å3_per_atom": 24.83, "magnetic_order": "ferromagnetic", "kind_of_order_is_decided_in_this_method": true, "net_moment_μB_per_formula_unit": 12.0, "formation_energy_with_spin_orbit_eV_per_atom": -1.704, "band_gap_with_spin_orbit_eV": 0.0, "states_at_fermi_level_with_spin_orbit_per_eV_per_atom": 0.8, "dimensions_of_bonding": 3, "is_polar": false, "nearest_neighbours_Å": {"Cu–S": 2.3, "Am–S": 2.76, "Cs–S": 3.36}, "neighbours": {"Cs": "8 S (2 at 3.36, 4 at 3.45 and 2 at 3.76 Å) [1 more S at 4.40 Å]", "Cu": "4 S (2 at 2.30 and 2 at 2.34 Å) [CuS₄ tetrahedron, angles 105 to 120°]", "Am": "6 S (3 at 2.76, 1 at 2.78 and 2 at 2.88 Å) [AmS₆ octahedron, angles 82 to 98°]", "S1": "4 Am at 2.88 Å and 2 Cs at 3.76 Å", "S2": "2 Cu at 2.34 Å (120° apart), 2 Am at 2.76 Å and 2 Cs at 3.36 Å", "S3": "1 Cu at 2.30 Å, 3 Am (2 at 2.76 and 1 at 2.78 Å) and 2 Cs at 3.45 Å"}, "shortest_distances_of_other_pairs_Å": {"Cu–Am": 3.39, "Cs–Cu": 3.81}, "lowest_mixture_of_other_formulas": [{"formula": "Am3S4", "space_group": "I-43d", "share_of_atoms": 0.438, "formation_energy_eV_per_atom": -2.194, "structure_is_by_analogy": true}, {"formula": "CsCu2S2", "space_group": "I4/mmm", "share_of_atoms": 0.312, "formation_energy_eV_per_atom": -0.726, "structure_is_by_analogy": true}, {"formula": "CsAmS2", "space_group": "P6_3/mmc", "share_of_atoms": 0.25, "formation_energy_eV_per_atom": -1.884, "structure_is_by_analogy": true}], "energy_above_that_mixture_meV_per_atom": -24}, "structure": {"cell": {"a": 4.044, "b": 14.165, "c": 13.873}, "sites": [["Cs", "4c", 0, 0.1019, 0.25], ["Cu", "4c", 0, 0.8296, 0.25], ["Am", "8f", 0, 0.3661, 0.057], ["S", "4a", 0, 0, 0], ["S", "4c", 0, 0.4124, 0.25], ["S", "8f", 0, 0.2566, 0.6095]], "relaxed_in": "r²SCAN+rVV10", "before_relaxation": {"source": "a guess, made by putting other elements into another crystal's structure, with its cell estimated from like compounds, by learned potentials and a fit to DFT's volumes", "space_group": "Cmcm", "cell": {"a": 4.093, "b": 14.344, "c": 14.01}, "sites": [["Cs", "4c", 0, 0.1049, 0.25], ["Cu", "4c", 0, 0.8329, 0.25], ["Am", "8f", 0, 0.3658, 0.0607], ["S", "4a", 0, 0, 0], ["S", "4c", 0, 0.4174, 0.25], ["S", "8f", 0, 0.2561, 0.6083]]}}, "notes_on_the_results": {"notes": ["Through its 4 S, Cu shares edges with 4 Am, and corners with 2 Cu (Cu–S–Cu 120°) and 2 Am. Through its 6 S, Am shares edges with 2 Cu and 5 Am, and corners with 1 Cu and 3 Am (Am–S–Am 152 to 180°). That count leaves out Cs.", "The formation energy is relative to bcc Cs, fcc Cu, double hcp Am (antiferromagnetic in r²SCAN+rVV10, unlike the real metal) and orthorhombic S₈.", "The relaxed crystal is itself among the listed phases, one built by analogy with a form of CsSm₂CuS₄.", "Spin–orbit coupling's change in the states at the Fermi level is so large that it may come from a sharp peak in the density of states, and is then unreliable."]}, "run_times": {"relaxation_and_ground_state": ["r²SCAN+rVV10 single point (16 atoms, 24 k-points, spin-polarised): 4.2 min on 4 vCPUs (Intel Xeon).", "r²SCAN+rVV10 single point, 16 runs (spin-polarised): from 43 s (16 atoms, 80 k-points, light settings) to 2.4 min (32 atoms, 48 k-points, light settings) on 16 vCPUs, summing to 22 min.", "r²SCAN+rVV10 relaxation, 2 runs (spin-polarised): 4.6 min (16 atoms, 96 k-points, 7 steps) and 7.5 min (32 atoms, 48 k-points, 6 steps) on 16 vCPUs (Intel Xeon).", "r²SCAN+rVV10 single point with band energies, 3 runs (16 atoms, 240 k-points, spin-polarised): from 61 s (bands at 9 k-points) to 3.4 min (bands at 124 k-points) on 16 vCPUs, summing to 7.2 min.", "r²SCAN+rVV10 single point with density of states (16 atoms, 80 k-points, 640-point k-mesh for the density of states, spin-polarised): 62 s on 16 vCPUs (AMD EPYC).", "r²SCAN+rVV10+SOC single point with density of states (16 atoms, 80 k-points, 640-point k-mesh for the density of states): 16 min on 16 vCPUs (Intel Xeon).", "Together these used 16 vCPU-hours."]}}